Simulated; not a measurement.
{"formula": "TaPdCu", "space_group": "P-6m2", "property": "plasma frequency and Fermi velocity", "method": {"name": "r²SCAN", "program": "The DFT code and BoltzTraP2 26.3.1", "known_error": "In our tests on 28 metals, its plasma frequencies missed the measured ones by 13% in the median and were mostly too high, most of all in the magnets Fe and FeSn, at 1.7 and 2.6 times the measured."}, "notes": ["BoltzTraP2 interpolated the bands from 351 irreducible k-points. The sums over the Fermi surface are at 300 K, without spin–orbit coupling. The plasma frequency is Drude's, unscreened. All electrons are taken to have one mean free path λ, which isn't calculated. Correlations that make electrons heavier are left out."], "structure": {"cell": {"a": 4.337, "c": 2.694}, "sites": [["Ta", "1a", 0, 0, 0], ["Pd", "1d", "1/3", "2/3", 0.5], ["Cu", "1f", "2/3", "1/3", 0.5]], "relaxed_in": "r²SCAN", "starting_structure": "a calculated one from the Alexandria database"}, "values": {"plasma_frequency_eV": 5.99, "rms_fermi_velocity_1e5_m_per_s": 5.37, "resistivity_times_mean_free_path_1e-16_ohm_m2": 8.01, "lowest_plasma_frequency_eV": 5.57, "highest_plasma_frequency_eV": 6.75, "resistivity_times_mean_free_path_along_best_axis_1e-16_ohm_m2": 6.44, "resistivity_times_mean_free_path_along_worst_axis_1e-16_ohm_m2": 9.11}, "ground_state": {"method": "r²SCAN", "program": "dft", "energy_above_hull_meV_per_atom": 94, "magnetic_order": "none"}, "notes_on_the_results": {"notes": ["The plasma frequency is 5.57 eV in the ab plane and 6.75 along c, with a root mean square of 5.99. On their own k-mesh, these sums have 0.70 states per eV and atom at the Fermi level.", "The resistivity times λ is 9.11 × 10⁻¹⁶ Ω m² in the ab plane and 6.44 along c, with a harmonic mean of 8.01."]}, "run_times": {"this_property": ["r²SCAN single point with band energies, 3 runs (3 atoms, 1,215 k-points): from 9 s (bands at 144 k-points) to 12 s (bands at 320 k-points) on 4 vCPUs (AMD EPYC), summing to 31 s.", "BoltzTraP2, band interpolation and Boltzmann transport, 2 runs (3 atoms, 3 bands): 8 s (144 irreducible k-points) and 10 s (351 irreducible k-points) on 4 vCPUs (Intel Xeon).", "Together these used 3.3 vCPU-minutes."]}}